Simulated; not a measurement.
{"step": "Ti(CH3)* → Ti(CH2)* + H*", "face": "Ti₅Si₃(0001)", "about": "Part of a network of reactions for the thermal atomic layer deposition of Ti5Si3 on itself. The slab was cut from the crystal at rev-vdW-DF2's lattice (a = 7.444, c = 5.105 Å), and is 7.7 Å thick, with its lowest 53% of atoms held and Si and Ti outermost. In rev-vdW-DF2 it had the lowest surface energy of 13 endings of 3 low-index faces that aren't polar, each in its smallest cell, at chemical potentials midway between those of the film's equilibria with its two neighbouring solids. It's a magnet in rev-vdW-DF2, with up to 0.3 μB on an atom, and the learned potentials that proposed its structures take no spin. In rev-vdW-DF2's tests of this slab with Cl, CO and an adatom, a finer k-mesh than the energies' moved an energy of adsorption by up to 0.005 eV (0.2%), and more held layers by 0.08 eV (3.8%), where the percentages are of those energies' mean size. The moments lie in the slab's held underside, and the calculated crystal has none. They vary by a few μB a cell with the method and the k-mesh, at little cost in energy. r²SCAN+rVV10 would make the clean slab a stronger magnet, and 10 meV an atom lower than without spin, but that state isn't used.", "method": "Plane-wave PAW DFT in our DFT code. rev-vdW-DF2 made the structures and vibrations, from starts that learned potentials proposed, and r²SCAN+rVV10, optB88-vdW and RPBE are single points on those structures. optB88-vdW is close kin to rev-vdW-DF2, so their agreement shows little, and RPBE has no dispersion, so it binds large fragments too weakly. A star marks what is adsorbed. Each fragment is alone in its cell on a clean face, where a film that grows is crowded and rough. Energies are electronic, with no zero-point energy unless they say so. The slab is Ti54Si36, with its lowest 48 atoms held, in a cell of 1.44 nm² by 25 Å, with a dipole correction. Its k-mesh is 2×2 shifted for structures and 3×3 shifted for energies, which are extrapolated from a Gaussian smearing of 0.2 eV. Each energy had a search for lower electronic states. rev-vdW-DF2's also tested for a magnet, and the other methods have spin only where it found one. Wavenumbers are with the slab held still, so by the reduced mass the stretch of a bond to one of its atoms is too low, by up to about half where that atom is much the lighter. Reactants and products are each at their lowest found, and apart, from runs that aren't among those timed here. Atoms count as bonded within 1.22 times the sum of their covalent radii plus 0.1 Å, and hollows of different stacking aren't told apart.", "search": "The learned potential PET-MAD began 18 scans and 40 guesses with the bonds half made, and refined the lowest, which it also tried at 24 other places. Another learned potential climbed from 32 copies of the lowest tops. DFT tried 3 of the lowest paths, and a lower one may exist. Moves between sites and conformers are taken to be faster than the step. One calculator jumped between all these structures, which is the likely cause of any warning on its trajectory's energy.", "known_errors": ["Against 15 barriers of small molecules on Ru, Rh, Ir and NiAl, derived from measurements (three are those of functionals that match molecular beams, one of them RPBE), the mean absolute error was 0.41 eV (46% of the mean size) in rev-vdW-DF2, 0.50 (55%) in r²SCAN+rVV10, 0.35 (39%) in optB88-vdW and 0.16 (18%) in RPBE. On average rev-vdW-DF2 put the 7 from the gas 0.56 eV (77%) too low, the 5 splittings on the surface 0.29 eV (31%) too low and the 3 recombinations 0.28 eV (22%) too high. In rev-vdW-DF2, 29 differences between them of over 0.2 eV (0.87 on average) were 58% off, and 86% had the right sign. So rev-vdW-DF2 missed our pass mark (0.2 eV and 25%, with differences under 50% off and 85% right in sign). RPBE met it. Trends between faces are barely tested. No measured case had a halogen, a precursor or a large ligand, or was on Mo or a silicide.", "In all 26 whole reactions that were checked against tabulated enthalpies (of metal halides, carbonyls and RuO₄), all four methods put the way from the gaseous precursor to the film too far uphill, by a mean 1.6 to 1.9 eV a molecule (47% to 57% of the mean size). Their spread doesn't show this error, and how it's shared among the steps is unknown.", "A random 162 steps were searched again on PET-MAD alone, about three times as hard and from another seed. In rev-vdW-DF2 its top was over 0.1 eV lower (about 14% of a typical barrier) in 24, and that much higher in 11. Only 10 of the lower ones were converged saddles that lead to the products, and those were at most 0.5 eV lower.", "As a test of the program alone, VASP made r²SCAN+rVV10 single points on the same structures for 1099 steps of smaller fragments without spin. Its barriers differed from our DFT code's by a mean 0.004 eV (0.6% of their mean size), and by at most 0.03."], "outcome": "The top is a saddle that was converged on DFT's forces, with a negative curvature along its mode. DFT relaxations from its two sides gave the structures before and after it. Those could stop at 0.05 eV/Å, so either may be a shelf and no true minimum.", "top_above_the_reactants_eV": {"rev-vdW-DF2": 0.73, "r²SCAN+rVV10": 0.81, "optB88-vdW": 0.83, "RPBE": 0.99, "range": "0.26 eV, 31% of their mean size (0.10 eV without RPBE)"}, "reaction_energy_eV": {"rev-vdW-DF2": -0.92, "r²SCAN+rVV10": -0.97, "optB88-vdW": -0.83, "RPBE": -0.61, "range": "0.36 eV, 43% of their mean size (0.14 eV without RPBE)", "signs": "agree"}, "rates": {"about": "By transition-state theory, at kT/h over the highest in free energy of the top and the two sides, with no tunnelling, diffusion or count of equivalent paths. Where two fragments meet, a constant is per site, and is to be multiplied by both coverages. The adsorbate's atoms vibrate harmonically on a rigid slab, with imaginary modes and those under 50 cm⁻¹ raised to that, which understates the entropy of what is loosely bound.", "°C": [200, 300, 400], "forward": {"rev-vdW-DF2_zero_point_change_to_the_top_eV": -0.13, "rev-vdW-DF2_prefactor_over_the_top_at_300_°C_per_s": "2.5e+12", "log10_rate_constant_per_s": {"rev-vdW-DF2": [6.0, 7.1, 7.9], "r²SCAN+rVV10": [5.2, 6.4, 7.4], "optB88-vdW": [4.9, 6.3, 7.2], "RPBE": [3.2, 4.9, 6.0], "range": [2.8, 2.2, 1.9], "range_without_RPBE": [1.1, 0.8, 0.7]}}, "backward": {"rev-vdW-DF2_zero_point_change_to_the_top_eV": -0.02, "rev-vdW-DF2_prefactor_over_the_top_at_300_°C_per_s": "1.4e+13", "log10_rate_constant_per_s": {"rev-vdW-DF2": [-4.3, -1.2, 1.0], "r²SCAN+rVV10": [-5.7, -2.4, 0.0], "optB88-vdW": [-4.4, -1.3, 0.9], "RPBE": [-3.8, -0.8, 1.3], "range": [1.9, 1.6, 1.3], "range_without_RPBE": [1.4, 1.2, 1.0]}}}, "in_rev-vdW-DF2": {"apart": {"Ti(CH3)*": "Ti to 3 Si and 4 Ti; C to 1 Ti", "Ti(CH2)*": "Ti to 3 Si and 4 Ti; C to 1 Si and 1 Ti; H to 1 Ti", "H*": "H to 3 Ti"}, "along_the_path": {"before": {"eV_against_the_top_on_the_structures_mesh": -0.19, "parting_C2–H4_Å": 1.14, "bonded": "Ti to 3 Si and 4 Ti; C to 1 Si and 1 Ti; H to 1 Ti"}, "top": {"eV_against_the_top_on_the_structures_mesh": 0.0, "parting_C2–H4_Å": 1.37, "bonded": "Ti to 3 Si and 4 Ti; C to 1 Si and 1 Ti; H to 1 Ti"}, "after": {"eV_against_the_top_on_the_structures_mesh": -1.28, "parting_C2–H4_Å": 2.61, "bonded": "Ti to 3 Si and 4 Ti; C to 1 Si and 1 Ti; H to 1 Ti; H to 3 Ti"}}, "at_the_top": {"bonds_to_the_slab_Å": {"Ti1–Ti(s)": [2.5, 3.08, 3.24, 3.28], "Ti1–Si(s)": [2.51, 2.56, 2.64], "C2–Si(s)": [2.0], "C2–Ti(s)": [2.35], "H4–Ti(s)": [1.93]}, "own_bonds_Å": {"Ti1–C2": 2.39, "C2–H3": 1.13, "C2–H4": 1.37, "C2–H5": 1.11}, "bader_charge_e": "not given, as its basins were doubtful", "work_function_eV": {"clean": 4.54, "with_it": 4.03}, "d_band_centre_of_the_bonded_atoms_when_clean_eV": 1.02, "moment_of_the_cell_μB": {"clean": 2.07, "with_it": 1.1}, "largest_move_of_a_slab_atom_Å": 0.23, "wavenumbers_cm-1": "796i 153 175 207 247 267 284 506 662 921 1068 1294 1470 2659 2900", "structure_Å": "Ti1 0.00 0.00 1.20; C2 -1.70 -1.66 1.48; H3 -0.86 -1.71 2.24; H4 -1.82 -2.97 1.10; H5 -2.62 -1.63 2.09; Ti(s) 0.15 0.11 -1.28; Ti(s) -2.05 2.06 -0.24; Ti(s) 2.77 1.05 -0.21; Ti(s) -0.49 -2.67 -0.26; Si(s) -2.05 -0.54 -0.14; Si(s) 0.47 2.37 0.14; Si(s) 1.88 -1.34 0.10"}}, "doubts": ["Some of these results are doubtful; see the notes after them."], "notes_on_the_results": {"doubts": ["Ti(CH3)* has no spin in r²SCAN+rVV10, which would make the slab a stronger magnet. Its energy includes rev-vdW-DF2's change with spin less the clean slab's, of -0.05 eV.", "Ti(CH3)* had the program's warning on its electronic state: changed order, unconfirmed state.", "Ti(CH2)* has no spin in r²SCAN+rVV10, which would make the slab a stronger magnet. Its energy includes rev-vdW-DF2's change with spin less the clean slab's, of -0.02 eV.", "Ti(CH2)* had the program's warning on its electronic state: changed order, unconfirmed state.", "H* has no spin in r²SCAN+rVV10, which would make the slab a stronger magnet. Its energy includes rev-vdW-DF2's change with spin less the clean slab's, of -0.03 eV.", "H* had the program's warning on its electronic state: changed order, unconfirmed state.", "The top has no spin in r²SCAN+rVV10, which would make the slab a stronger magnet. Its energy includes rev-vdW-DF2's change with spin less the clean slab's, of -0.04 eV.", "The top had the program's warning on its electronic state: changed order, unconfirmed state."]}, "run_times": ["a search for a fragment's poses with the learned potential PET-MAD (95 atoms): 324 s on 16 vCPUs (AMD EPYC).", "a search for a step's saddles with the learned potential PET-MAD (95 atoms): 1,467 s on 16 vCPUs (AMD EPYC).", "rev-vdW-DF2 search for a saddle and its ends in our DFT code, with the learned potential PET-MAD choosing the steps, 2 runs (95 atoms): 1,115 to 3,751 s each on 16 vCPUs (AMD EPYC, Intel Xeon).", "rev-vdW-DF2 relaxation of a slab in our DFT code (90 atoms): 360 s on 16 vCPUs (AMD EPYC).", "rev-vdW-DF2 single point on a slab in our DFT code, with a search for lower electronic states, 5 runs (90 to 95 atoms): 38 to 9,352 s each on 16 vCPUs (AMD EPYC, Intel Xeon).", "r²SCAN+rVV10 single point on a slab in our DFT code, with a search for lower electronic states, 2 runs (90 to 95 atoms): 334 to 475 s each on 16 vCPUs (Intel Xeon).", "optB88-vdW single point on a slab in our DFT code, with a search for lower electronic states, 2 runs (90 to 95 atoms): 889 to 1,228 s each on 16 vCPUs (AMD EPYC).", "RPBE single point on a slab in our DFT code, with a search for lower electronic states, 2 runs (90 to 95 atoms): 1,175 to 2,291 s each on 16 vCPUs (AMD EPYC, Intel Xeon).", "searches for saddles and their ends with a learned potential, and not DFT (95 atoms): 23 s on one shared H100.", "rev-vdW-DF2 force constants of an adsorbate by finite differences in our DFT code (95 atoms): 1,524 s on 16 vCPUs (AMD EPYC)."]}